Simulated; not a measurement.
{"formula": "K3Sb(NO3)3F3", "space_group": "Cmc2_1", "property": "electric field gradients and quadrupole couplings", "method": {"name": "r²SCAN", "program": "dft", "known_error": "In our tests on 74 crystals, 83 quadrupole couplings of various elements lay typically 10% from the measured ones, and within 25% four times in five, though small ones can be far off."}, "notes": ["The gradients are for atoms at rest. Vzz is the tensor's principal value of largest size. A coupling is the size of eQVzz/h, for the isotope's tabulated quadrupole moment Q (Stone, IAEA, INDC(NDS)-0833, 2021). A site's number counts its element's sites in the structure's order.", "Spin–orbit coupling is left out, which can move the gradients at and beside Sb. In our tests it moved some heavy elements' by next to nothing, and Bi's in Bi₂Se₃ by over half.", "The remaining notes are on the crystal's structure and ground state.", "The gap in r²SCAN is typically 20 to 30% too narrow, by our tests."], "caution": "Some of these results are doubtful; see the notes after them.", "values": {"sites": {"K1": {"Vzz_1e21_V_per_m2": 0.45, "asymmetry": 0.58, "isotope": "39K", "quadrupole_coupling_size_MHz": 0.663, "highest_NQR_line_MHz": 0.35}, "K2": {"Vzz_1e21_V_per_m2": -1.14, "asymmetry": 0.18, "isotope": "39K", "quadrupole_coupling_size_MHz": 1.66, "highest_NQR_line_MHz": 0.835}, "Sb": {"Vzz_1e21_V_per_m2": -36.8, "asymmetry": 0.03, "Vzz_axis": "at 39° to its shortest bond (to F)", "isotope": "121Sb", "quadrupole_coupling_size_MHz": 483, "highest_NQR_line_MHz": 145}, "N1": {"Vzz_1e21_V_per_m2": -0.148, "asymmetry": 0.41, "isotope": "14N", "quadrupole_coupling_size_MHz": 0.073, "highest_NQR_line_MHz": 0.062}, "N2": {"Vzz_1e21_V_per_m2": 0.44, "asymmetry": 0.63, "isotope": "14N", "quadrupole_coupling_size_MHz": 0.217, "highest_NQR_line_MHz": 0.197}, "O1": {"Vzz_1e21_V_per_m2": 21.9, "asymmetry": 0.85, "isotope": "17O", "quadrupole_coupling_size_MHz": 13.5, "highest_NQR_line_MHz": 3.67}, "O2": {"Vzz_1e21_V_per_m2": 21.4, "asymmetry": 0.89, "isotope": "17O", "quadrupole_coupling_size_MHz": 13.2, "highest_NQR_line_MHz": 3.57}, "O3": {"Vzz_1e21_V_per_m2": 21.3, "asymmetry": 0.89, "isotope": "17O", "quadrupole_coupling_size_MHz": 13.2, "highest_NQR_line_MHz": 3.54}, "O4": {"Vzz_1e21_V_per_m2": 21.7, "asymmetry": 0.57, "isotope": "17O", "quadrupole_coupling_size_MHz": 13.4, "highest_NQR_line_MHz": 3.81}, "O5": {"Vzz_1e21_V_per_m2": 21.2, "asymmetry": 0.9, "isotope": "17O", "quadrupole_coupling_size_MHz": 13.1, "highest_NQR_line_MHz": 3.53}, "F1": {"Vzz_1e21_V_per_m2": 13.3, "asymmetry": 0.06}, "F2": {"Vzz_1e21_V_per_m2": 10.9, "asymmetry": 0.15}}}, "structure": {"cell": {"a": 11.363, "b": 13.875, "c": 7.232}, "sites": [["K", "4a", 0, 0.0998, 0], ["K", "8b", 0.2074, 0.323, 0.2771], ["Sb", "4a", 0, 0.3658, 0.8442], ["N", "4a", 0, 0.2008, 0.4794], ["N", "8b", 0.2375, 0.0533, 0.2589], ["O", "4a", 0, 0.2188, 0.3091], ["O", "8b", 0.0955, 0.1935, 0.5641], ["O", "8b", 0.1493, 0.0003, 0.2518], ["O", "8b", 0.18, 0.4686, 0.8707], ["O", "8b", 0.2465, 0.1258, 0.1593], ["F", "4a", 0, 0.4214, 0.0904], ["F", "8b", 0.1148, 0.2724, 0.9477]], "relaxed_in": "r²SCAN", "starting_structure": "a calculated one from the Materials Project"}, "ground_state": {"method": "r²SCAN", "program": "dft", "energy_above_hull_meV_per_atom": 52, "magnetic_order": "none"}, "notes_on_the_results": {"notes": ["Among the atoms of Sb, Vzz lies along 2 different directions.", "By Löwdin's projections, Sb's p orbital along the axis of Vzz holds 0.70 electrons, and the two across it 0.44 each on average. These counts move charge from anions to cations, so they compare only between sites with like neighbours, and to about 0.03 electron. In our tests such counts followed large changes of a gradient, but not always those of about 10%.", "Where the asymmetry is near 1, Vzz's sign and axis say little."]}, "run_times": {"this_property": ["r²SCAN single point with electric field gradients (38 atoms, 105 k-points): 27 s on 16 vCPUs (AMD EPYC).", "r²SCAN single point (38 atoms, 105 k-points): 45 s on 16 vCPUs (AMD EPYC).", "Together these used 19 vCPU-minutes."]}}